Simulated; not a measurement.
{"formula": "ScTi2AuN", "space_group": "P4/mmm", "property": "magnetic ground state among collinear orders", "method": {"name": "r²SCAN", "program": "dft", "known_error": "On metals with no moment on V to Ni or in an f shell in our tests, it told rightly whether a magnet has a net moment or is an antiferromagnet in 4 of 7, gave moments to 7 of 18 that have no magnetic order, and made weak magnets' moments several times too large. Its competing phases and elements may have used any of our builds. Put on one zero, their energies agreed within 0.13 meV per atom in nine of ten, but about one magnetic run in fifty ended in another state."}, "notes": ["The moments are spins alone, and a site's is that within a sphere whose radius is about 0.4 of its atom's shortest bond.", "The values with spin–orbit coupling rest on a further run, with no atom moved and the spins started along c. All the others leave it out."], "caution": "Some of these results are doubtful; see the notes after them.", "structure": {"cell": {"a": 4.127, "c": 4.353}, "sites": [["Sc", "1a", 0, 0, 0], ["Ti", "2e", 0, 0.5, 0.5], ["Au", "1c", 0.5, 0.5, 0], ["N", "1b", 0, 0, 0.5]], "relaxed_in": "r²SCAN", "starting_structure": "a calculated one from the Alexandria database"}, "values": {"magnetic_order": "antiferromagnetic", "kind_of_order_is_decided_in_this_method": false, "net_moment_μB_per_formula_unit": 0.0, "site_moments_μB": {"Ti": [0.17, -0.17]}, "with_spin_orbit": {"sizes_of_spin_moments_μB": {"Ti": 0.17}}, "without_it_on_the_same_k_points": {"sizes_of_spin_moments_μB": {"Ti": 0.17}}, "list_of_orders": [{"order": "the ground state's order (spins opposed in half of the Ti–Ti pairs at 2.92 Å and all of the bridged Ti–Ti pairs at 4.12 Å)", "energy_meV_per_magnetic_atom": -3.8}, {"order": "no moments", "energy_meV_per_magnetic_atom": 0}]}, "ground_state": {"method": "r²SCAN", "program": "dft", "energy_above_hull_meV_per_atom": 35}, "notes_on_the_results": {"notes": ["By their coarse meshes of k-points, the list's energies can be several meV off.", "The magnetic order is undecided, since the lowest states are too close to rank with confidence. The values are for one of them. Spins are opposed in half of the Ti–Ti pairs at 2.92 Å and in all at 4.13 Å. The spins form alternating (110) layers, 2.9 Å apart. The pairs that N bridges at over 140° are Ti–N–Ti at 4.13 Å (180°), all opposed. Only some starts reach its moments, and DFT often gives such a metal moments that the real one lacks, so this one's may not be real.", "This is the lowest state found from eight collinear starts. The list's distances and energies, per Ti, are from rougher runs with fewer k-points, on the structure relaxed from parallel spins. With the two compared states relaxed and with the full k-points, this state lies 4.0 meV per Ti below the state without moments.", "In its magnetic order, a distortion strains the crystal by up to 0.4%, which is averaged out in the structure that is given."]}}